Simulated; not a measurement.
{"formula": "NiPdV2O8", "space_group": "P-3m1", "property": "infrared spectrum", "method": {"name": "r²SCAN+U (U = 2.4 eV on Ni and 1 eV on V), from the harmonic vibrations at Γ and the Born charges, with those charges from Berry phases, and with the electronic permittivity in HSE06", "program": "dft", "known_error": "In our tests of r²SCAN on 200 measured infrared and Raman lines of 41 crystals, half of the frequencies were within 1.6% and nine in ten within 7%, soft ones worst, but no intensity was compared with a measurement; none of those tests was on a magnet."}, "notes": ["In our tests HSE06's electronic permittivity was 5% below the measured one in MnO, and 7 to 25% below PBEsol+U's in four oxides.", "By symmetry, the optical modes are 4A1g + 5Eg, seen in Raman spectra alone; 5A2u + 6Eu, seen in infrared spectra alone; and A1u + A2g, seen in neither.", "Only a few kinds of bond are examined in naming a mode's motion, so it may also stretch others.", "The lines are at their harmonic, transverse frequencies. Stability away from Γ wasn't calculated. Intensities are areas, averaged over directions and for a mole of the formula as it's written. A relative one has the largest as 100, and is null where symmetry forbids the line. Brackets give the direction of the field that is absorbed. Only the main shares of the kinetic energy are given.", "The remaining notes are on the crystal's structure and ground state.", "In our tests on oxides of divalent Mn or Ni, the gap in r²SCAN with a U was mostly too narrow, by up to 1.8 eV.", "r²SCAN+U can choose the wrong magnetic order, or give one to a crystal that really has none."], "caution": "The crystal's structure or ground state is in some doubt; see the notes after the results.", "values": {"infrared_active_lines": 11, "strongest_line_cm-1": 680, "its_intensity_km_per_mol": 12188, "total_intensity_km_per_mol": 15640, "highest_polar_longitudinal_frequency_cm-1": 1065, "lines": [{"frequency_cm-1": 126, "symmetry": "A2g", "relative_intensity": null, "raman_active": false, "kinetic_energy": "O 100%", "motion": "turns VO₄ groups"}, {"frequency_cm-1": 176, "symmetry": "Eg", "relative_intensity": null, "raman_active": true, "kinetic_energy": "O 88%", "motion": "turns VO₄ groups"}, {"frequency_cm-1": 178, "symmetry": "Eu (⊥ c)", "relative_intensity": 0, "raman_active": false, "kinetic_energy": "Ni 68%, Pd 19%"}, {"frequency_cm-1": 204, "symmetry": "A2u (∥ c)", "relative_intensity": 0, "raman_active": false, "kinetic_energy": "V 41%, Ni 32%, O 18%"}, {"frequency_cm-1": 206, "symmetry": "A1g", "relative_intensity": null, "raman_active": true, "kinetic_energy": "V 70%, O 30%", "motion": "shifts VO₄ groups"}, {"frequency_cm-1": 223, "symmetry": "Eg", "relative_intensity": null, "raman_active": true, "kinetic_energy": "O 70%, V 30%", "motion": "shifts VO₄ groups"}, {"frequency_cm-1": 225, "symmetry": "A1u", "relative_intensity": null, "raman_active": false, "kinetic_energy": "O 100%", "motion": "turns VO₄ groups"}, {"frequency_cm-1": 248, "symmetry": "Eu (⊥ c)", "relative_intensity": 2, "raman_active": false, "kinetic_energy": "O 81%, Pd 18%"}, {"frequency_cm-1": 314, "symmetry": "Eu (⊥ c)", "relative_intensity": 8, "raman_active": false, "kinetic_energy": "O 67%, Ni 16%", "motion": "stretches Ni–O"}, {"frequency_cm-1": 340, "symmetry": "A2u (∥ c)", "relative_intensity": 0, "raman_active": false, "kinetic_energy": "Ni 53%, Pd 30%", "motion": "stretches Ni–O"}, {"frequency_cm-1": 349, "symmetry": "Eg", "relative_intensity": null, "raman_active": true, "kinetic_energy": "O 100%", "motion": "bends VO₄ groups"}, {"frequency_cm-1": 359, "symmetry": "Eu (⊥ c)", "relative_intensity": 1, "raman_active": false, "kinetic_energy": "O 74%, V 25%", "motion": "bends VO₄ groups"}, {"frequency_cm-1": 402, "symmetry": "Eg", "relative_intensity": null, "raman_active": true, "kinetic_energy": "O 59%, V 41%", "motion": "bends VO₄ groups"}, {"frequency_cm-1": 427, "symmetry": "A1g", "relative_intensity": null, "raman_active": true, "kinetic_energy": "O 98%", "motion": "bends VO₄ groups"}, {"frequency_cm-1": 434, "symmetry": "Eu (⊥ c)", "relative_intensity": 1, "raman_active": false, "kinetic_energy": "O 50%, V 29%, Pd 20%", "motion": "bends VO₄ groups"}, {"frequency_cm-1": 453, "symmetry": "A2u (∥ c)", "relative_intensity": 2, "raman_active": false, "kinetic_energy": "O 67%, Pd 32%", "motion": "stretches Ni–O"}, {"frequency_cm-1": 680, "symmetry": "Eu (⊥ c)", "relative_intensity": 100, "raman_active": false, "kinetic_energy": "O 82%, V 17%", "motion": "stretches V–O antisymmetrically"}, {"frequency_cm-1": 789, "symmetry": "Eg", "relative_intensity": null, "raman_active": true, "kinetic_energy": "O 83%, V 17%", "motion": "stretches V–O antisymmetrically"}, {"frequency_cm-1": 832, "symmetry": "A2u (∥ c)", "relative_intensity": 8, "raman_active": false, "kinetic_energy": "O 92%", "motion": "stretches V–O"}, {"frequency_cm-1": 869, "symmetry": "A1g", "relative_intensity": null, "raman_active": true, "kinetic_energy": "O 97%", "motion": "stretches V–O"}, {"frequency_cm-1": 1037, "symmetry": "A1g", "relative_intensity": null, "raman_active": true, "kinetic_energy": "O 75%, V 25%", "motion": "stretches V–O"}, {"frequency_cm-1": 1042, "symmetry": "A2u (∥ c)", "relative_intensity": 5, "raman_active": false, "kinetic_energy": "O 77%, V 23%", "motion": "stretches V–O"}]}, "structure": {"cell": {"a": 5.577, "c": 5.512}, "sites": [["Ni", "1a", 0, 0, 0], ["Pd", "1b", 0, 0, 0.5], ["V", "2d", "1/3", "2/3", 0.1947], ["O", "2d", "1/3", "2/3", 0.9075], ["O", "6i", 0.154, 0.846, 0.2631]], "relaxed_in": "r²SCAN+U (U = 2.4 eV on Ni and 1 eV on V)", "starting_structure": "a calculated one from the Alexandria database"}, "ground_state": {"method": "r²SCAN+U", "program": "dft", "energy_above_hull_meV_per_atom": 133, "magnetic_order": "ferromagnetic", "kind_of_order_is_decided_in_this_method": false}, "notes_on_the_results": {"notes": ["The Born charges, as means over directions and each element's atoms, are 2.24 for Ni, 4.44 for Pd, 4.94 for V and −2.07 for O. A line's dipole needn't follow from the mean Born charges, since their principal values run from 1.96 to 2.81 for Ni, from 2.38 to 6.22 for V and from −5.33 to −0.77 for O.", "The remaining notes are on the crystal's structure and ground state.", "The magnetic order is undecided, since the lowest states are too close to rank with confidence.", "The gap depends on the order: in r²SCAN+U and on the same k-points, another state, with opposed spins and no net moment, has a gap that is 0.08 eV wider."]}, "run_times": {"this_property": ["r²SCAN+U finite-difference Γ-point phonons with their ground state (12 atoms, 5×5×5 k-mesh, spin-polarised): 1.8 min on 16 vCPUs (Intel Xeon).", "r²SCAN+U single point with Berry-phase polarisation (12 atoms, 6×6×6 k-mesh, spin-polarised): 28 s on 4 vCPUs (Intel Xeon).", "r²SCAN+U single point with Berry-phase polarisation, 10 runs (12 atoms, 6×6×6 k-mesh, spin-polarised): 20 to 72 s each on 16 vCPUs (Intel Xeon), summing to 5.4 min.", "HSE06 single point (12 atoms, 48 k-points, spin-polarised): 42 s on 16 vCPUs (Intel Xeon).", "HSE06 DFPT permittivity and Born charges with their ground state (12 atoms, 48 k-points, further k-points of its own for the field's response, spin-polarised): 3.9 min on 32 vCPUs (Intel Xeon).", "Together these used 4.2 vCPU-hours."]}}